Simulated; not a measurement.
{"material": "amorphous Ti₀.₉Al₀.₁O₁.₉₅ on 4H-SiC", "family": "amorphous insulators on GaN and silicon carbide", "design": {"channel": "4H-SiC", "host": "Ti", "guest": "Al", "share": 0.1, "nitrogen": 0}, "what": "one periodic stack of amorphous Ti₀.₉Al₀.₁O₁.₉₅ and 4H-SiC(0001), with two interfaces", "formula": "Al4Ti31C120H24O80Si120", "method": "Quenched from the melt with the learned potential PET-MAD, and partly relaxed in r²SCAN with the channel's inner planes held. The barriers use this stack's line-up, HSE06 edges for the channel, and dielectric-dependent PBE0 edges for the vibrating glass. The channel is two mirrored halves, whose backs are capped with hydrogen and face each other across a gap.", "check_against_measurements": {"summary": "Barriers for holes were compared with 18 photoemission values from three groups, mostly of simple oxides on GaN. A change of insulator within one group's values was 0.63 eV off, against 1.03 eV for predicting no change, but among the metal oxides alone it was hardly better than predicting no change. Barriers for electrons failed the same check (1.6 eV off, no better than no change), and oxynitrides, the interface's own dipole and the other properties are unchecked.", "properties": {"barrier for holes": {"bar": "missed, with an error in a change of 0.63 eV, where 0.5 was allowed and predicting no change gives 1.03", "least_change_taken_as_resolved": "0.65 eV"}}, "failed": {"barrier for electrons": "an error in a change of 1.63 eV, against a bar of 0.50 and 1.60 for predicting no change"}}, "known_limit": "Against 12 measured cases on GaN and SiC, ten of this method's conduction edges were within about 0.8 eV, as often high as low. MgO's was about 3 eV too low, and that of an oxide of Al and Ti 1.5 eV too high. So a change in the barrier for electrons between insulators was no better than predicting none.", "caveats": ["By our own rule, a cell is partly crystallised if its cations' strongest Bragg peak is over half a perfect crystal's. Glassy ones have 0.15 to 0.4 of it, and some lie between.", "The hybrid's gaps of these glasses can miss those of real films by about 2 eV either way. Silica's is 9.9 eV against a measured 8.9 (Afanas'ev and Stesmans, 2000), and MgO's barriers on GaN are 2.3 eV for holes and 0.1 for electrons, against a measured 1.2 and 2.8 (Supardan and colleagues, 2019)."], "why_null": "On GaN, this method put the conduction edge about 3 eV too low for MgO, and 1.5 eV too high for an oxide of Al and Ti, so it gives no barrier for electrons for insulators like those.", "quench_ps": 14.1, "partly_crystallised": false, "strongest_bragg_peak_of_the_cations": 0.274, "barriers_ev": {"electrons": null, "holes": 1.831}, "r2scan_gap_at_one_k_point_ev": 1.922, "largest_force_left_ev_angstrom": 0.07, "structure_from_learned_potential": {"lattice_angstrom": [[9.228, 5.328, 0.0], [-9.228, 5.328, 0.0], [0.0, 0.0, 44.834]], "sites_fractional": [["Si", 0.0032, 0.5049, 0.6121], ["Si", 0.1697, 0.8408, 0.6124], ["Si", 0.0051, 0.0068, 0.6115], ["Si", 0.1709, 0.3403, 0.6109], ["Si", 0.3343, 0.6709, 0.6121], ["Si", 0.3372, 0.1728, 0.6105], ["Si", 0.504, 0.5069, 0.612], ["Si", 0.6697, 0.8404, 0.6101], ["Si", 0.4975, 0.0001, 0.6113], ["Si", 0.6739, 0.3351, 0.6112], ["Si", 0.8363, 0.6682, 0.6121], ["Si", 0.839, 0.1702, 0.6115], ["C", 0.1688, 0.6727, 0.5982], ["C", 0.3344, 0.0045, 0.5969], ["C", 0.1702, 0.1728, 0.597], ["C", 0.3366, 0.5056, 0.5976], ["C", 0.4998, 0.8349, 0.5972], ["C", 0.5055, 0.3387, 0.5984], ["C", 0.6709, 0.6718, 0.5979], ["C", 0.8386, 0.0047, 0.5969], ["C", 0.6683, 0.1653, 0.5981], ["C", 0.8372, 0.5034, 0.5968], ["C", 0.0021, 0.8376, 0.5984], ["C", 0.003, 0.3385, 0.5973], ["Si", 0.1668, 0.6678, 0.5556], ["Si", 0.3332, 0.0004, 0.555], ["Si", 0.167, 0.1676, 0.555], ["Si", 0.3338, 0.5011, 0.5553], ["Si", 0.4994, 0.8333, 0.5551], ["Si", 0.5011, 0.3344, 0.5555], ["Si", 0.6675, 0.6673, 0.5554], ["Si", 0.8345, 0.0009, 0.555], ["Si", 0.6669, 0.1662, 0.5554], ["Si", 0.8342, 0.5006, 0.5552], ["Si", 0.0003, 0.8339, 0.5556], ["Si", 0.0003, 0.3343, 0.5552], ["C", 0.1667, 0.5, 0.5412], ["C", 0.3333, 0.8333, 0.5412], ["C", 0.1667, 1.0, 0.5412], ["C", 0.3333, 0.3333, 0.5412], ["C", 0.5, 0.6667, 0.5412], ["C", 0.5, 0.1667, 0.5412], ["C", 0.6667, 0.5, 0.5412], ["C", 0.8333, 0.8333, 0.5412], ["C", 0.6667, 1.0, 0.5412], ["C", 0.8333, 0.3333, 0.5412], ["C", 0.0, 0.6667, 0.5412], ["C", 0.0, 0.1667, 0.5412], ["Si", 0.1667, 0.5, 0.4989], ["Si", 0.3333, 0.8333, 0.4989], ["Si", 0.1667, 1.0, 0.4989], ["Si", 0.3333, 0.3333, 0.4989], ["Si", 0.5, 0.6667, 0.4989], ["Si", 0.5, 0.1667, 0.4989], ["Si", 0.6667, 0.5, 0.4989], ["Si", 0.8333, 0.8333, 0.4989], ["Si", 0.6667, 1.0, 0.4989], ["Si", 0.8333, 0.3333, 0.4989], ["Si", 0.0, 0.6667, 0.4989], ["Si", 0.0, 0.1667, 0.4989], ["C", 0.1667, 0.6667, 0.4849], ["C", 0.3333, 0.0, 0.4849], ["C", 0.1667, 0.1667, 0.4849], ["C", 0.3333, 0.5, 0.4849], ["C", 0.5, 0.8333, 0.4849], ["C", 0.5, 0.3333, 0.4849], ["C", 0.6667, 0.6667, 0.4849], ["C", 0.8333, 0.0, 0.4849], ["C", 0.6667, 0.1667, 0.4849], ["C", 0.8333, 0.5, 0.4849], ["C", 0.0, 0.8333, 0.4849], ["C", 0.0, 0.3333, 0.4849], ["Si", 0.1667, 0.6667, 0.4427], ["Si", 0.3333, 0.0, 0.4427], ["Si", 0.1667, 0.1667, 0.4427], ["Si", 0.3333, 0.5, 0.4427], ["Si", 0.5, 0.8333, 0.4427], ["Si", 0.5, 0.3333, 0.4427], ["Si", 0.6667, 0.6667, 0.4427], ["Si", 0.8333, 0.0, 0.4427], ["Si", 0.6667, 0.1667, 0.4427], ["Si", 0.8333, 0.5, 0.4427], ["Si", 0.0, 0.8333, 0.4427], ["Si", 0.0, 0.3333, 0.4427], ["C", 1.0, 0.5, 0.4288], ["C", 0.1667, 0.8333, 0.4288], ["C", 0.0, 0.0, 0.4288], ["C", 0.1667, 0.3333, 0.4288], ["C", 0.3333, 0.6667, 0.4288], ["C", 0.3333, 0.1667, 0.4288], ["C", 0.5, 0.5, 0.4288], ["C", 0.6667, 0.8333, 0.4288], ["C", 0.5, 1.0, 0.4288], ["C", 0.6667, 0.3333, 0.4288], ["C", 0.8333, 0.6667, 0.4288], ["C", 0.8333, 0.1667, 0.4288], ["Si", 1.0, 0.5, 0.3866], ["Si", 0.1667, 0.8333, 0.3866], ["Si", 0.0, 0.0, 0.3866], ["Si", 0.1667, 0.3333, 0.3866], ["Si", 0.3333, 0.6667, 0.3866], ["Si", 0.3333, 0.1667, 0.3866], ["Si", 0.5, 0.5, 0.3866], ["Si", 0.6667, 0.8333, 0.3866], ["Si", 0.5, 1.0, 0.3866], ["Si", 0.6667, 0.3333, 0.3866], ["Si", 0.8333, 0.6667, 0.3866], ["Si", 0.8333, 0.1667, 0.3866], ["C", 0.1667, 0.6667, 0.3725], ["C", 0.3333, 0.0, 0.3725], ["C", 0.1667, 0.1667, 0.3725], ["C", 0.3333, 0.5, 0.3725], ["C", 0.5, 0.8333, 0.3725], ["C", 0.5, 0.3333, 0.3725], ["C", 0.6667, 0.6667, 0.3725], ["C", 0.8333, 0.0, 0.3725], ["C", 0.6667, 0.1667, 0.3725], ["C", 0.8333, 0.5, 0.3725], ["C", 0.0, 0.8333, 0.3725], ["C", 0.0, 0.3333, 0.3725], ["H", 0.1667, 0.6667, 0.3487], ["H", 0.3333, 0.0, 0.3487], ["H", 0.1667, 0.1667, 0.3487], ["H", 0.3333, 0.5, 0.3487], ["H", 0.5, 0.8333, 0.3487], ["H", 0.5, 0.3333, 0.3487], ["H", 0.6667, 0.6667, 0.3487], ["H", 0.8333, 0.0, 0.3487], ["H", 0.6667, 0.1667, 0.3487], ["H", 0.8333, 0.5, 0.3487], ["H", 0.0, 0.8333, 0.3487], ["H", 0.0, 0.3333, 0.3487], ["Si", 0.9954, 0.4988, 0.0003], ["Si", 0.1625, 0.8306, 0.9995], ["Si", 0.9936, 0.9987, 0.9989], ["Si", 0.1625, 0.3304, 0.9997], ["Si", 0.3315, 0.668, 0.0006], ["Si", 0.3305, 0.167, 0.9998], ["Si", 0.4929, 0.4971, 0.9988], ["Si", 0.6617, 0.8303, 0.9997], ["Si", 0.495, 0.9989, 0.9999], ["Si", 0.6622, 0.3307, 0.9999], ["Si", 0.8302, 0.6666, 0.9994], ["Si", 0.8319, 0.1672, 0.0005], ["C", 0.1633, 0.6653, 0.0141], ["C", 0.3286, 0.999, 0.0138], ["C", 0.1623, 0.1639, 0.0136], ["C", 0.3291, 0.4989, 0.0137], ["C", 0.4983, 0.8342, 0.0143], ["C", 0.4972, 0.3336, 0.0138], ["C", 0.6618, 0.6633, 0.0133], ["C", 0.8286, 0.9979, 0.0138], ["C", 0.6633, 0.1649, 0.014], ["C", 0.8289, 0.4992, 0.0139], ["C", 0.9972, 0.8335, 0.0133], ["C", 0.9988, 0.3339, 0.0143], ["Si", 0.1661, 0.6663, 0.0561], ["Si", 0.3323, 0.9998, 0.0559], ["Si", 0.1657, 0.1658, 0.0558], ["Si", 0.3326, 0.4997, 0.0559], ["Si", 0.5001, 0.8339, 0.0562], ["Si", 0.4998, 0.3338, 0.0559], ["Si", 0.6657, 0.6657, 0.0557], ["Si", 0.8324, 0.9995, 0.0559], ["Si", 0.666, 0.1662, 0.056], ["Si", 0.8323, 0.4999, 0.056], ["Si", 0.9998, 0.8337, 0.0557], ["Si", 0.0002, 0.3337, 0.0562], ["C", 0.1667, 0.5, 0.0701], ["C", 0.3333, 0.8333, 0.0701], ["C", 0.1667, 1.0, 0.0701], ["C", 0.3333, 0.3333, 0.0701], ["C", 0.5, 0.6667, 0.0701], ["C", 0.5, 0.1667, 0.0701], ["C", 0.6667, 0.5, 0.0701], ["C", 0.8333, 0.8333, 0.0701], ["C", 0.6667, 1.0, 0.0701], ["C", 0.8333, 0.3333, 0.0701], ["C", 0.0, 0.6667, 0.0701], ["C", 0.0, 0.1667, 0.0701], ["Si", 0.1667, 0.5, 0.1123], ["Si", 0.3333, 0.8333, 0.1123], ["Si", 0.1667, 1.0, 0.1123], ["Si", 0.3333, 0.3333, 0.1123], ["Si", 0.5, 0.6667, 0.1123], ["Si", 0.5, 0.1667, 0.1123], ["Si", 0.6667, 0.5, 0.1123], ["Si", 0.8333, 0.8333, 0.1123], ["Si", 0.6667, 1.0, 0.1123], ["Si", 0.8333, 0.3333, 0.1123], ["Si", 0.0, 0.6667, 0.1123], ["Si", 0.0, 0.1667, 0.1123], ["C", 0.1667, 0.6667, 0.1264], ["C", 0.3333, 0.0, 0.1264], ["C", 0.1667, 0.1667, 0.1264], ["C", 0.3333, 0.5, 0.1264], ["C", 0.5, 0.8333, 0.1264], ["C", 0.5, 0.3333, 0.1264], ["C", 0.6667, 0.6667, 0.1264], ["C", 0.8333, 0.0, 0.1264], ["C", 0.6667, 0.1667, 0.1264], ["C", 0.8333, 0.5, 0.1264], ["C", 0.0, 0.8333, 0.1264], ["C", 0.0, 0.3333, 0.1264], ["Si", 0.1667, 0.6667, 0.1685], ["Si", 0.3333, 0.0, 0.1685], ["Si", 0.1667, 0.1667, 0.1685], ["Si", 0.3333, 0.5, 0.1685], ["Si", 0.5, 0.8333, 0.1685], ["Si", 0.5, 0.3333, 0.1685], ["Si", 0.6667, 0.6667, 0.1685], ["Si", 0.8333, 0.0, 0.1685], ["Si", 0.6667, 0.1667, 0.1685], ["Si", 0.8333, 0.5, 0.1685], ["Si", 0.0, 0.8333, 0.1685], ["Si", 0.0, 0.3333, 0.1685], ["C", 1.0, 0.5, 0.1824], ["C", 0.1667, 0.8333, 0.1824], ["C", 0.0, 0.0, 0.1824], ["C", 0.1667, 0.3333, 0.1824], ["C", 0.3333, 0.6667, 0.1824], ["C", 0.3333, 0.1667, 0.1824], ["C", 0.5, 0.5, 0.1824], ["C", 0.6667, 0.8333, 0.1824], ["C", 0.5, 1.0, 0.1824], ["C", 0.6667, 0.3333, 0.1824], ["C", 0.8333, 0.6667, 0.1824], ["C", 0.8333, 0.1667, 0.1824], ["Si", 1.0, 0.5, 0.2246], ["Si", 0.1667, 0.8333, 0.2246], ["Si", 0.0, 0.0, 0.2246], ["Si", 0.1667, 0.3333, 0.2246], ["Si", 0.3333, 0.6667, 0.2246], ["Si", 0.3333, 0.1667, 0.2246], ["Si", 0.5, 0.5, 0.2246], ["Si", 0.6667, 0.8333, 0.2246], ["Si", 0.5, 1.0, 0.2246], ["Si", 0.6667, 0.3333, 0.2246], ["Si", 0.8333, 0.6667, 0.2246], ["Si", 0.8333, 0.1667, 0.2246], ["C", 0.1667, 0.6667, 0.2387], ["C", 0.3333, 0.0, 0.2387], ["C", 0.1667, 0.1667, 0.2387], ["C", 0.3333, 0.5, 0.2387], ["C", 0.5, 0.8333, 0.2387], ["C", 0.5, 0.3333, 0.2387], ["C", 0.6667, 0.6667, 0.2387], ["C", 0.8333, 0.0, 0.2387], ["C", 0.6667, 0.1667, 0.2387], ["C", 0.8333, 0.5, 0.2387], ["C", 0.0, 0.8333, 0.2387], ["C", 0.0, 0.3333, 0.2387], ["H", 0.1667, 0.6667, 0.2626], ["H", 0.3333, 0.0, 0.2626], ["H", 0.1667, 0.1667, 0.2626], ["H", 0.3333, 0.5, 0.2626], ["H", 0.5, 0.8333, 0.2626], ["H", 0.5, 0.3333, 0.2626], ["H", 0.6667, 0.6667, 0.2626], ["H", 0.8333, 0.0, 0.2626], ["H", 0.6667, 0.1667, 0.2626], ["H", 0.8333, 0.5, 0.2626], ["H", 0.0, 0.8333, 0.2626], ["H", 0.0, 0.3333, 0.2626], ["O", 0.3033, 0.9955, 0.6989], ["O", 0.513, 0.8917, 0.6978], ["Ti", 0.5209, 0.8583, 0.783], ["O", 0.6538, 0.8105, 0.9632], ["O", 0.8668, 0.0544, 0.7002], ["Ti", 0.3238, 0.8357, 0.936], ["O", 0.4674, 0.4895, 0.962], ["Ti", 0.9518, 0.8048, 0.7679], ["O", 0.2451, 0.4386, 0.8036], ["O", 0.7299, 0.2547, 0.8624], ["O", 0.8446, 0.902, 0.8481], ["O", 0.8716, 0.4944, 0.7084], ["O", 0.2169, 0.6779, 0.7007], ["O", 0.8628, 0.1714, 0.6479], ["Ti", 0.5568, 0.5602, 0.6877], ["O", 0.604, 0.9871, 0.8672], ["O", 0.6726, 0.8648, 0.6458], ["O", 0.3104, 0.791, 0.7675], ["O", 0.6475, 0.4554, 0.6887], ["O", 0.0677, 0.4762, 0.8705], ["Ti", 0.3145, 0.1562, 0.7394], ["O", 0.1626, 0.1943, 0.9143], ["Ti", 0.9105, 0.371, 0.8453], ["O", 0.9473, 0.7942, 0.9142], ["O", 0.85, 0.1858, 0.9646], ["O", 0.1233, 0.0196, 0.7517], ["Ti", 0.5829, 0.1726, 0.7674], ["O", 0.1398, 0.0087, 0.8643], ["Ti", 0.7521, 0.1097, 0.8885], ["Ti", 0.37, 0.4972, 0.8359], ["O", 0.9418, 0.2831, 0.915], ["Ti", 0.8141, 0.8284, 0.9324], ["O", 0.1583, 0.6858, 0.9146], ["O", 0.3213, 0.4925, 0.917], ["O", 0.8407, 0.6539, 0.6486], ["Ti", 0.399, 0.5172, 0.745], ["O", 0.9347, 0.2789, 0.8096], ["Ti", 0.8317, 0.4951, 0.6687], ["O", 0.4321, 0.9268, 0.8143], ["O", 0.0581, 0.3567, 0.695], ["O", 0.3435, 0.1863, 0.9634], ["Ti", 0.2911, 0.1787, 0.8789], ["Ti", 0.9813, 0.6645, 0.9334], ["O", 0.2129, 0.5005, 0.7464], ["O", 0.3217, 0.6711, 0.6491], ["O", 0.6899, 0.9168, 0.8072], ["Ti", 0.8293, 0.3362, 0.9374], ["O", 0.9071, 0.1709, 0.8605], ["Ti", 0.9887, 0.0627, 0.735], ["Al", 0.8607, 0.4888, 0.7851], ["O", 0.8608, 0.7688, 0.8056], ["O", 0.3439, 0.6208, 0.8593], ["Ti", 0.1946, 0.0353, 0.6711], ["O", 0.3543, 0.9987, 0.9162], ["Ti", 0.6854, 0.9103, 0.6846], ["Ti", 0.3559, 0.8717, 0.6785], ["O", 0.4742, 0.9962, 0.9635], ["Ti", 0.548, 0.1014, 0.8423], ["O", 0.0372, 0.0844, 0.8131], ["Ti", 0.703, 0.4516, 0.7305], ["Ti", 0.9973, 0.1618, 0.9341], ["Ti", 0.4865, 0.1659, 0.9343], ["O", 0.1593, 0.813, 0.963], ["Ti", 0.8758, 0.0826, 0.8246], ["O", 0.4245, 0.7687, 0.9127], ["O", 0.5701, 0.5292, 0.7319], ["O", 0.7017, 0.3354, 0.6469], ["O", 0.329, 0.1699, 0.6475], ["O", 0.6099, 0.2052, 0.8073], ["O", 0.7546, 0.3437, 0.7603], ["O", 0.3675, 0.5243, 0.7006], ["O", 0.6792, 0.7498, 0.696], ["O", 0.1434, 0.1337, 0.7003], ["Al", 0.7144, 0.7722, 0.8227], ["O", 0.3219, 0.3167, 0.7527], ["O", 0.1796, 0.8638, 0.6495], ["O", 0.6576, 0.3142, 0.9634], ["O", 0.5996, 0.0136, 0.759], ["O", 0.8559, 0.4949, 0.9163], ["O", 0.8124, 0.5971, 0.7626], ["O", 0.1698, 0.3484, 0.6478], ["O", 0.0675, 0.756, 0.7437], ["O", 0.8408, 0.681, 0.9629], ["O", 0.0022, 0.2075, 0.7572], ["O", 0.5053, 0.522, 0.648], ["O", 0.3472, 0.6879, 0.9644], ["O", 0.6609, 0.1789, 0.9179], ["Ti", 0.2325, 0.5764, 0.8921], ["Ti", 0.024, 0.9282, 0.8323], ["O", 0.5264, 0.2545, 0.7335], ["O", 0.6471, 0.6986, 0.9143], ["O", 0.423, 0.1383, 0.8593], ["O", 0.5583, 0.6077, 0.8273], ["O", 0.4907, 0.686, 0.7678], ["Ti", 0.0107, 0.1974, 0.6733], ["Al", 0.2892, 0.914, 0.7913], ["Al", 0.317, 0.33, 0.9384], ["O", 0.4318, 0.2811, 0.9133], ["O", 0.9771, 0.4966, 0.9639], ["O", 0.8352, 0.0044, 0.9145], ["O", 0.8561, 0.8855, 0.7497], ["O", 0.8739, 0.4893, 0.8237], ["O", 0.0035, 0.5083, 0.649], ["Ti", 0.2106, 0.5222, 0.6795], ["O", 0.3157, 0.3303, 0.8574], ["O", 0.0347, 0.5233, 0.7741], ["O", 0.3706, 0.0802, 0.7716], ["O", 0.9727, 0.9984, 0.9623], ["Ti", 0.4849, 0.6611, 0.9349], ["Ti", 0.1622, 0.6604, 0.7436], ["Ti", 0.0917, 0.3793, 0.7784], ["O", 0.1625, 0.3128, 0.9632], ["O", 0.4731, 0.9833, 0.6474], ["O", 0.1181, 0.8707, 0.8028], ["O", 0.0258, 0.0264, 0.6485]]}, "structure_after_r2scan": {"lattice_angstrom": [[9.228, 5.328, 0.0], [-9.228, 5.328, 0.0], [0.0, 0.0, 44.834]], "sites_fractional": [["Si", 0.0031, 0.5028, 0.6116], ["Si", 0.1693, 0.8382, 0.6121], ["Si", 0.0048, 0.0043, 0.6111], ["Si", 0.1712, 0.338, 0.6108], ["Si", 0.3345, 0.6692, 0.6122], ["Si", 0.337, 0.1704, 0.6103], ["Si", 0.5042, 0.5052, 0.612], ["Si", 0.6701, 0.8389, 0.6105], ["Si", 0.498, 0.9983, 0.6113], ["Si", 0.6738, 0.3333, 0.611], ["Si", 0.8357, 0.6656, 0.612], ["Si", 0.8397, 0.1688, 0.6113], ["C", 0.1692, 0.6709, 0.5982], ["C", 0.3347, 0.0028, 0.5969], ["C", 0.1704, 0.1709, 0.5969], ["C", 0.3368, 0.504, 0.5978], ["C", 0.5004, 0.8335, 0.5973], ["C", 0.5053, 0.3371, 0.5984], ["C", 0.6708, 0.6705, 0.598], ["C", 0.8383, 0.0028, 0.5969], ["C", 0.6685, 0.1638, 0.598], ["C", 0.8369, 0.5017, 0.5966], ["C", 0.0016, 0.8351, 0.5983], ["C", 0.0036, 0.3369, 0.5972], ["Si", 0.167, 0.6675, 0.5556], ["Si", 0.3333, 0.0001, 0.555], ["Si", 0.167, 0.1674, 0.555], ["Si", 0.3339, 0.5009, 0.5554], ["Si", 0.4995, 0.8329, 0.5552], ["Si", 0.501, 0.3341, 0.5555], ["Si", 0.6675, 0.6672, 0.5555], ["Si", 0.8344, 0.0005, 0.555], ["Si", 0.6669, 0.1656, 0.5554], ["Si", 0.8341, 0.5004, 0.555], ["Si", 0.0001, 0.8333, 0.5556], ["Si", 0.0003, 0.3339, 0.5552], ["C", 0.1667, 0.5, 0.5412], ["C", 0.3333, 0.8333, 0.5412], ["C", 0.1667, 1.0, 0.5412], ["C", 0.3333, 0.3333, 0.5412], ["C", 0.5, 0.6667, 0.5412], ["C", 0.5, 0.1667, 0.5412], ["C", 0.6667, 0.5, 0.5412], ["C", 0.8333, 0.8333, 0.5412], ["C", 0.6667, 1.0, 0.5412], ["C", 0.8333, 0.3333, 0.5412], ["C", 0.0, 0.6667, 0.5412], ["C", 0.0, 0.1667, 0.5412], ["Si", 0.1667, 0.5, 0.4989], ["Si", 0.3333, 0.8333, 0.4989], ["Si", 0.1667, 1.0, 0.4989], ["Si", 0.3333, 0.3333, 0.4989], ["Si", 0.5, 0.6667, 0.4989], ["Si", 0.5, 0.1667, 0.4989], ["Si", 0.6667, 0.5, 0.4989], ["Si", 0.8333, 0.8333, 0.4989], ["Si", 0.6667, 1.0, 0.4989], ["Si", 0.8333, 0.3333, 0.4989], ["Si", 0.0, 0.6667, 0.4989], ["Si", 0.0, 0.1667, 0.4989], ["C", 0.1667, 0.6667, 0.4849], ["C", 0.3333, 0.0, 0.4849], ["C", 0.1667, 0.1667, 0.4849], ["C", 0.3333, 0.5, 0.4849], ["C", 0.5, 0.8333, 0.4849], ["C", 0.5, 0.3333, 0.4849], ["C", 0.6667, 0.6667, 0.4849], ["C", 0.8333, 0.0, 0.4849], ["C", 0.6667, 0.1667, 0.4849], ["C", 0.8333, 0.5, 0.4849], ["C", 0.0, 0.8333, 0.4849], ["C", 0.0, 0.3333, 0.4849], ["Si", 0.1667, 0.6667, 0.4427], ["Si", 0.3333, 0.0, 0.4427], ["Si", 0.1667, 0.1667, 0.4427], ["Si", 0.3333, 0.5, 0.4427], ["Si", 0.5, 0.8333, 0.4427], ["Si", 0.5, 0.3333, 0.4427], ["Si", 0.6667, 0.6667, 0.4427], ["Si", 0.8333, 0.0, 0.4427], ["Si", 0.6667, 0.1667, 0.4427], ["Si", 0.8333, 0.5, 0.4427], ["Si", 0.0, 0.8333, 0.4427], ["Si", 0.0, 0.3333, 0.4427], ["C", 1.0, 0.5, 0.4288], ["C", 0.1667, 0.8333, 0.4288], ["C", 0.0, 0.0, 0.4288], ["C", 0.1667, 0.3333, 0.4288], ["C", 0.3333, 0.6667, 0.4288], ["C", 0.3333, 0.1667, 0.4288], ["C", 0.5, 0.5, 0.4288], ["C", 0.6667, 0.8333, 0.4288], ["C", 0.5, 1.0, 0.4288], ["C", 0.6667, 0.3333, 0.4288], ["C", 0.8333, 0.6667, 0.4288], ["C", 0.8333, 0.1667, 0.4288], ["Si", 1.0, 0.5, 0.3866], ["Si", 0.1667, 0.8333, 0.3866], ["Si", 0.0, 0.0, 0.3866], ["Si", 0.1667, 0.3333, 0.3866], ["Si", 0.3333, 0.6667, 0.3866], ["Si", 0.3333, 0.1667, 0.3866], ["Si", 0.5, 0.5, 0.3866], ["Si", 0.6667, 0.8333, 0.3866], ["Si", 0.5, 1.0, 0.3866], ["Si", 0.6667, 0.3333, 0.3866], ["Si", 0.8333, 0.6667, 0.3866], ["Si", 0.8333, 0.1667, 0.3866], ["C", 0.1667, 0.6667, 0.3725], ["C", 0.3333, 0.0, 0.3725], ["C", 0.1667, 0.1667, 0.3725], ["C", 0.3333, 0.5, 0.3725], ["C", 0.5, 0.8333, 0.3725], ["C", 0.5, 0.3333, 0.3725], ["C", 0.6667, 0.6667, 0.3725], ["C", 0.8333, 0.0, 0.3725], ["C", 0.6667, 0.1667, 0.3725], ["C", 0.8333, 0.5, 0.3725], ["C", 0.0, 0.8333, 0.3725], ["C", 0.0, 0.3333, 0.3725], ["H", 0.1667, 0.6667, 0.3487], ["H", 0.3333, 0.0, 0.3487], ["H", 0.1667, 0.1667, 0.3487], ["H", 0.3333, 0.5, 0.3487], ["H", 0.5, 0.8333, 0.3487], ["H", 0.5, 0.3333, 0.3487], ["H", 0.6667, 0.6667, 0.3487], ["H", 0.8333, 0.0, 0.3487], ["H", 0.6667, 0.1667, 0.3487], ["H", 0.8333, 0.5, 0.3487], ["H", 0.0, 0.8333, 0.3487], ["H", 0.0, 0.3333, 0.3487], ["Si", 0.9952, 0.4966, 0.0004], ["Si", 0.1623, 0.8281, 0.9995], ["Si", 0.9936, 0.9963, 0.9991], ["Si", 0.1626, 0.3283, 0.9998], ["Si", 0.3313, 0.6661, 0.0006], ["Si", 0.3306, 0.165, 0.9999], ["Si", 0.4931, 0.495, 0.999], ["Si", 0.6614, 0.8281, 0.9998], ["Si", 0.4946, 0.9966, 0.0002], ["Si", 0.6624, 0.3283, 0.9999], ["Si", 0.8302, 0.6646, 0.9995], ["Si", 0.8322, 0.1652, 0.0006], ["C", 0.1632, 0.6633, 0.0139], ["C", 0.3283, 0.997, 0.0136], ["C", 0.1624, 0.1621, 0.0136], ["C", 0.329, 0.4971, 0.0136], ["C", 0.498, 0.8323, 0.0142], ["C", 0.4976, 0.3317, 0.0136], ["C", 0.662, 0.6616, 0.0132], ["C", 0.8285, 0.9961, 0.0137], ["C", 0.6634, 0.1629, 0.0138], ["C", 0.8287, 0.4973, 0.0137], ["C", 0.9973, 0.8315, 0.0132], ["C", 0.9989, 0.3322, 0.0142], ["Si", 0.166, 0.6659, 0.0561], ["Si", 0.332, 0.9994, 0.0559], ["Si", 0.1657, 0.1654, 0.0559], ["Si", 0.3323, 0.4993, 0.0559], ["Si", 0.5002, 0.8336, 0.0562], ["Si", 0.4999, 0.3335, 0.0559], ["Si", 0.6657, 0.6652, 0.0557], ["Si", 0.8322, 0.9991, 0.0559], ["Si", 0.666, 0.1657, 0.056], ["Si", 0.8321, 0.4995, 0.0559], ["Si", 0.9999, 0.8334, 0.0557], ["Si", 0.0004, 0.3335, 0.0561], ["C", 0.1667, 0.5, 0.0701], ["C", 0.3333, 0.8333, 0.0701], ["C", 0.1667, 1.0, 0.0701], ["C", 0.3333, 0.3333, 0.0701], ["C", 0.5, 0.6667, 0.0701], ["C", 0.5, 0.1667, 0.0701], ["C", 0.6667, 0.5, 0.0701], ["C", 0.8333, 0.8333, 0.0701], ["C", 0.6667, 1.0, 0.0701], ["C", 0.8333, 0.3333, 0.0701], ["C", 0.0, 0.6667, 0.0701], ["C", 0.0, 0.1667, 0.0701], ["Si", 0.1667, 0.5, 0.1123], ["Si", 0.3333, 0.8333, 0.1123], ["Si", 0.1667, 1.0, 0.1123], ["Si", 0.3333, 0.3333, 0.1123], ["Si", 0.5, 0.6667, 0.1123], ["Si", 0.5, 0.1667, 0.1123], ["Si", 0.6667, 0.5, 0.1123], ["Si", 0.8333, 0.8333, 0.1123], ["Si", 0.6667, 1.0, 0.1123], ["Si", 0.8333, 0.3333, 0.1123], ["Si", 0.0, 0.6667, 0.1123], ["Si", 0.0, 0.1667, 0.1123], ["C", 0.1667, 0.6667, 0.1264], ["C", 0.3333, 0.0, 0.1264], ["C", 0.1667, 0.1667, 0.1264], ["C", 0.3333, 0.5, 0.1264], ["C", 0.5, 0.8333, 0.1264], ["C", 0.5, 0.3333, 0.1264], ["C", 0.6667, 0.6667, 0.1264], ["C", 0.8333, 0.0, 0.1264], ["C", 0.6667, 0.1667, 0.1264], ["C", 0.8333, 0.5, 0.1264], ["C", 0.0, 0.8333, 0.1264], ["C", 0.0, 0.3333, 0.1264], ["Si", 0.1667, 0.6667, 0.1685], ["Si", 0.3333, 0.0, 0.1685], ["Si", 0.1667, 0.1667, 0.1685], ["Si", 0.3333, 0.5, 0.1685], ["Si", 0.5, 0.8333, 0.1685], ["Si", 0.5, 0.3333, 0.1685], ["Si", 0.6667, 0.6667, 0.1685], ["Si", 0.8333, 0.0, 0.1685], ["Si", 0.6667, 0.1667, 0.1685], ["Si", 0.8333, 0.5, 0.1685], ["Si", 0.0, 0.8333, 0.1685], ["Si", 0.0, 0.3333, 0.1685], ["C", 1.0, 0.5, 0.1824], ["C", 0.1667, 0.8333, 0.1824], ["C", 0.0, 0.0, 0.1824], ["C", 0.1667, 0.3333, 0.1824], ["C", 0.3333, 0.6667, 0.1824], ["C", 0.3333, 0.1667, 0.1824], ["C", 0.5, 0.5, 0.1824], ["C", 0.6667, 0.8333, 0.1824], ["C", 0.5, 1.0, 0.1824], ["C", 0.6667, 0.3333, 0.1824], ["C", 0.8333, 0.6667, 0.1824], ["C", 0.8333, 0.1667, 0.1824], ["Si", 1.0, 0.5, 0.2246], ["Si", 0.1667, 0.8333, 0.2246], ["Si", 0.0, 0.0, 0.2246], ["Si", 0.1667, 0.3333, 0.2246], ["Si", 0.3333, 0.6667, 0.2246], ["Si", 0.3333, 0.1667, 0.2246], ["Si", 0.5, 0.5, 0.2246], ["Si", 0.6667, 0.8333, 0.2246], ["Si", 0.5, 1.0, 0.2246], ["Si", 0.6667, 0.3333, 0.2246], ["Si", 0.8333, 0.6667, 0.2246], ["Si", 0.8333, 0.1667, 0.2246], ["C", 0.1667, 0.6667, 0.2387], ["C", 0.3333, 0.0, 0.2387], ["C", 0.1667, 0.1667, 0.2387], ["C", 0.3333, 0.5, 0.2387], ["C", 0.5, 0.8333, 0.2387], ["C", 0.5, 0.3333, 0.2387], ["C", 0.6667, 0.6667, 0.2387], ["C", 0.8333, 0.0, 0.2387], ["C", 0.6667, 0.1667, 0.2387], ["C", 0.8333, 0.5, 0.2387], ["C", 0.0, 0.8333, 0.2387], ["C", 0.0, 0.3333, 0.2387], ["H", 0.1667, 0.6667, 0.2626], ["H", 0.3333, 0.0, 0.2626], ["H", 0.1667, 0.1667, 0.2626], ["H", 0.3333, 0.5, 0.2626], ["H", 0.5, 0.8333, 0.2626], ["H", 0.5, 0.3333, 0.2626], ["H", 0.6667, 0.6667, 0.2626], ["H", 0.8333, 0.0, 0.2626], ["H", 0.6667, 0.1667, 0.2626], ["H", 0.8333, 0.5, 0.2626], ["H", 0.0, 0.8333, 0.2626], ["H", 0.0, 0.3333, 0.2626], ["O", 0.305, 0.9896, 0.6987], ["O", 0.5144, 0.8813, 0.6978], ["Ti", 0.5286, 0.844, 0.7839], ["O", 0.6527, 0.807, 0.9632], ["O", 0.868, 0.0466, 0.7004], ["Ti", 0.322, 0.829, 0.9362], ["O", 0.468, 0.4861, 0.962], ["Ti", 0.9607, 0.7934, 0.7678], ["O", 0.2572, 0.4258, 0.8034], ["O", 0.7369, 0.2449, 0.8623], ["O", 0.8535, 0.8876, 0.8486], ["O", 0.875, 0.4895, 0.7079], ["O", 0.2231, 0.6676, 0.7011], ["O", 0.8666, 0.1706, 0.6478], ["Ti", 0.5614, 0.5502, 0.6876], ["O", 0.6113, 0.9778, 0.8672], ["O", 0.6742, 0.8633, 0.6464], ["O", 0.3179, 0.7766, 0.7683], ["O", 0.6464, 0.4415, 0.6892], ["O", 0.0747, 0.4665, 0.8707], ["Ti", 0.3247, 0.1368, 0.7389], ["O", 0.1647, 0.1872, 0.9147], ["Ti", 0.9191, 0.3601, 0.8458], ["O", 0.949, 0.7882, 0.9144], ["O", 0.8512, 0.1823, 0.9645], ["O", 0.1305, 0.0056, 0.7505], ["Ti", 0.5932, 0.1588, 0.7674], ["O", 0.1481, 0.9986, 0.8646], ["Ti", 0.7559, 0.1001, 0.8898], ["Ti", 0.3782, 0.4846, 0.8366], ["O", 0.9416, 0.2755, 0.9148], ["Ti", 0.8166, 0.8211, 0.9332], ["O", 0.1585, 0.6784, 0.9147], ["O", 0.323, 0.4864, 0.917], ["O", 0.8376, 0.6479, 0.6485], ["Ti", 0.4053, 0.5, 0.7459], ["O", 0.9447, 0.2666, 0.8103], ["Ti", 0.8336, 0.4904, 0.6682], ["O", 0.4409, 0.9151, 0.8148], ["O", 0.0625, 0.3519, 0.6951], ["O", 0.3439, 0.1826, 0.9633], ["Ti", 0.2976, 0.1675, 0.8802], ["Ti", 0.982, 0.6569, 0.9337], ["O", 0.2212, 0.488, 0.7468], ["O", 0.3236, 0.6696, 0.6494], ["O", 0.6985, 0.9028, 0.8079], ["Ti", 0.8305, 0.3305, 0.9378], ["O", 0.9121, 0.1578, 0.8613], ["Ti", 0.9959, 0.0506, 0.7345], ["Al", 0.8684, 0.4742, 0.785], ["O", 0.869, 0.7589, 0.8052], ["O", 0.3497, 0.6089, 0.859], ["Ti", 0.195, 0.0277, 0.6705], ["O", 0.355, 0.9935, 0.9159], ["Ti", 0.6882, 0.8997, 0.6855], ["Ti", 0.3592, 0.8624, 0.678], ["O", 0.4733, 0.9923, 0.9635], ["Ti", 0.5565, 0.0929, 0.8427], ["O", 0.0446, 0.0725, 0.8136], ["Ti", 0.7092, 0.4401, 0.7308], ["Ti", 0.0011, 0.158, 0.9349], ["Ti", 0.4884, 0.1584, 0.9352], ["O", 0.1592, 0.8087, 0.9627], ["Ti", 0.882, 0.0687, 0.826], ["O", 0.4241, 0.7612, 0.9125], ["O", 0.5783, 0.5194, 0.7328], ["O", 0.7013, 0.3319, 0.6466], ["O", 0.3285, 0.1648, 0.6474], ["O", 0.6174, 0.1948, 0.807], ["O", 0.7645, 0.3306, 0.7597], ["O", 0.3733, 0.5121, 0.7013], ["O", 0.6867, 0.7399, 0.6957], ["O", 0.1388, 0.1227, 0.6992], ["Al", 0.7225, 0.7581, 0.8232], ["O", 0.33, 0.2995, 0.7513], ["O", 0.1772, 0.858, 0.6493], ["O", 0.6587, 0.3097, 0.9632], ["O", 0.6091, 0.9987, 0.7594], ["O", 0.8572, 0.4881, 0.916], ["O", 0.8199, 0.5833, 0.7629], ["O", 0.1722, 0.344, 0.6478], ["O", 0.075, 0.741, 0.7442], ["O", 0.8407, 0.677, 0.9628], ["O", 0.0137, 0.1956, 0.7573], ["O", 0.5066, 0.5187, 0.6482], ["O", 0.3464, 0.6842, 0.9642], ["O", 0.6616, 0.1709, 0.9179], ["Ti", 0.2409, 0.5727, 0.8923], ["Ti", 0.0327, 0.9165, 0.8326], ["O", 0.5359, 0.2405, 0.7334], ["O", 0.6484, 0.6922, 0.9149], ["O", 0.4315, 0.1298, 0.8598], ["O", 0.5665, 0.5933, 0.8279], ["O", 0.4972, 0.6725, 0.7686], ["Ti", 0.0105, 0.1896, 0.6729], ["Al", 0.2974, 0.8997, 0.792], ["Al", 0.3193, 0.3239, 0.9388], ["O", 0.436, 0.2761, 0.9137], ["O", 0.9771, 0.4927, 0.9638], ["O", 0.8374, 0.9984, 0.915], ["O", 0.8641, 0.8717, 0.7488], ["O", 0.8824, 0.4767, 0.8236], ["O", 0.002, 0.5049, 0.6485], ["Ti", 0.2183, 0.5127, 0.6801], ["O", 0.3214, 0.3177, 0.8582], ["O", 0.0427, 0.5088, 0.7744], ["O", 0.3792, 0.063, 0.771], ["O", 0.9737, 0.9939, 0.9623], ["Ti", 0.4882, 0.6577, 0.9359], ["Ti", 0.1714, 0.6464, 0.7442], ["Ti", 0.1, 0.3654, 0.7791], ["O", 0.1626, 0.3088, 0.963], ["O", 0.4728, 0.9788, 0.6475], ["O", 0.1267, 0.859, 0.803], ["O", 0.0256, 0.0225, 0.648]]}, "definitions": "The barrier for holes is the channel's valence edge less the insulator's, and that for electrons is the insulator's conduction edge less the channel's. By our own rule, the glass's valence edge passes over one filled level for every 20 anions, which in oxides usually puts it 0.2 to 0.7 eV under the highest, and with nitrogen can put it further. Its conduction edge passes over up to as many empty levels that are spread over fewer than ten atoms.", "run_times": ["r²SCAN and HSE06 on the channel's crystal (8 atoms): 8 s on 16 vCPUs (Intel Xeon).", "melt, quench and vibrations of the glass with PET-MAD, 6 runs (106 atoms): 2,330 to 3,290 s each on 4 vCPUs (AMD EPYC).", "r²SCAN relaxation of the glass in the DFT code, 6 runs (106 atoms): 191 to 702 s each on 16 vCPUs (AMD EPYC, Intel Xeon).", "levels of the glass in the DFT code, once with HSE06 and twice with dielectric-dependent PBE0, 6 runs (106 atoms): 245 to 395 s each on 16 vCPUs (AMD EPYC).", "melt and quench of the insulator on the channel with PET-MAD, 10 runs (283 atoms): 729 to 1,799 s each on 16 vCPUs (AMD EPYC, Intel Xeon).", "r²SCAN relaxation of the stack in the DFT code, 10 runs (379 atoms): 219 to 431 s each on 16 vCPUs (AMD EPYC, Intel Xeon)."]}